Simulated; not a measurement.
{"formula": "Rb2YGaBr6", "space_group": "P2_1/c", "property": "electric field gradients and quadrupole couplings", "method": {"name": "r²SCAN+rVV10", "program": "dft", "known_error": "In our tests on 74 crystals, 83 quadrupole couplings of various elements lay typically 10% from the measured ones, and within 25% four times in five, though small ones can be far off."}, "notes": ["The gradients are for atoms at rest. Vzz is the tensor's principal value of largest size. A coupling is the size of eQVzz/h, for the isotope's tabulated quadrupole moment Q (Stone, IAEA, INDC(NDS)-0833, 2021). A site's number counts its element's sites in the structure's order.", "The remaining notes are on the crystal's structure and ground state.", "The gap of a halide in r²SCAN+rVV10 is typically 25 to 35% too narrow, by our tests."], "structure": {"cell": {"a": 7.561, "b": 8.279, "c": 13.341, "beta": 123.08}, "sites": [["Rb", "4e", 0.2849, 0.0862, 0.7488], ["Y", "2a", 0, 0, 0], ["Ga", "2d", 0.5, 0, 0.5], ["Br", "4e", 0.1406, 0.0209, 0.2407], ["Br", "4e", 0.2183, 0.7081, 0.0468], ["Br", "4e", 0.3522, 0.1765, 0.0456]], "relaxed_in": "r²SCAN+rVV10", "starting_structure": "a calculated one from the Alexandria database"}, "values": {"sites": {"Rb": {"Vzz_1e21_V_per_m2": -1.32, "asymmetry": 0.3, "isotope": "87Rb", "quadrupole_coupling_size_MHz": 4.25, "highest_NQR_line_MHz": 2.16}, "Y": {"Vzz_1e21_V_per_m2": 0.9, "asymmetry": 0.47}, "Ga": {"Vzz_1e21_V_per_m2": 0.73, "asymmetry": 0.32, "isotope": "69Ga", "quadrupole_coupling_size_MHz": 3.02, "highest_NQR_line_MHz": 1.54}, "Br1": {"Vzz_1e21_V_per_m2": 10.8, "asymmetry": 0.37, "Vzz_axis": "at 12° to its shortest bond (to Y)", "isotope": "79Br", "quadrupole_coupling_size_MHz": 80.3, "highest_NQR_line_MHz": 41.1}, "Br2": {"Vzz_1e21_V_per_m2": 11.1, "asymmetry": 0.16, "Vzz_axis": "towards a neighbouring Y", "isotope": "79Br", "quadrupole_coupling_size_MHz": 82.9, "highest_NQR_line_MHz": 41.6}, "Br3": {"Vzz_1e21_V_per_m2": 10.4, "asymmetry": 0.09, "Vzz_axis": "at 16° to its shortest bond (to Y)", "isotope": "79Br", "quadrupole_coupling_size_MHz": 77.9, "highest_NQR_line_MHz": 39.0}}}, "ground_state": {"method": "r²SCAN+rVV10", "program": "dft", "energy_above_hull_meV_per_atom": 50, "magnetic_order": "none"}, "notes_on_the_results": {"notes": ["By Löwdin's projections, Br1's p orbital along the axis of Vzz holds 1.74 electrons, and the two across it 1.89 each on average; Br2's p orbital along the axis of Vzz holds 1.74 electrons, and the two across it 1.89 each on average; Br3's p orbital along the axis of Vzz holds 1.75 electrons, and the two across it 1.89 each on average. These counts move charge from anions to cations, so they compare only between sites with like neighbours, and to about 0.03 electron. In our tests an imbalance of under 0.2 electron followed the gradient poorly."]}, "run_times": {"this_property": ["r²SCAN+rVV10 single point with electric field gradients (20 atoms, 60 k-points): 13 s on 16 vCPUs (Intel Xeon).", "r²SCAN+rVV10 single point (20 atoms, 60 k-points): 19 s on 16 vCPUs (AMD EPYC).", "Together these used 8.5 vCPU-minutes."]}}